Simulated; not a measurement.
{"formula": "CaSiO3", "space_group": "C2/c", "property": "point defect", "of": {"defect": "N on O's site", "site": ["O", "8f", 0.1096, 0.3327, 0.1237]}, "method": {"name": "HSE06 supercell at one k-point, with the atoms held where r²SCAN left them after a search in PBEsol, and corrected for its size", "program": "VASP 6.6.1, with our DFT code for the band gap and the permittivities, and pydefect 0.10.1 for the correction", "known_error": "Only two deep acceptors' levels were checked, which were 0.06 and 0.13 eV deeper than measured."}, "notes": ["Only the nearest neighbours are listed, so longer bonds may be left out.", "The remaining notes are on the crystal's structure and ground state.", "A real form can lie above another if it is made at high pressure or temperature. DFT can also misrank two forms, as r²SCAN puts rutile above anatase, and hcp Co above bcc.", "The gap in r²SCAN is typically 20 to 30% too narrow, by our tests."], "caution": "Some of these results are doubtful; see the notes after them.", "structure": {"cell": {"a": 6.826, "b": 11.846, "c": 19.59, "beta": 90.65}, "sites": [["Ca", "4a", 0, 0, 0], ["Ca", "4e", 0, 0.0045, 0.25], ["Ca", "4e", 0, 0.3288, 0.25], ["Ca", "4e", 0, 0.6578, 0.25], ["Ca", "8f", 0.0111, 0.3355, 0.5004], ["Si", "8f", 0.0933, 0.1703, 0.6279], ["Si", "8f", 0.2016, 0.2027, 0.1222], ["Si", "8f", 0.2066, 0.4615, 0.1249], ["O", "8f", 0.0517, 0.0574, 0.8739], ["O", "8f", 0.0561, 0.2815, 0.8748], ["O", "8f", 0.1096, 0.3327, 0.1237], ["O", "8f", 0.1452, 0.1491, 0.1936], ["O", "8f", 0.1523, 0.1546, 0.0479], ["O", "8f", 0.1547, 0.4876, 0.6974], ["O", "8f", 0.1581, 0.4849, 0.5524], ["O", "8f", 0.1911, 0.1721, 0.7022], ["O", "8f", 0.2009, 0.1703, 0.5565]], "relaxed_in": "r²SCAN", "starting_structure": "a measured one from the Crystallography Open Database"}, "values": {"host_band_gap_eV": 6.54, "stable_charges": [0, -1], "further_charges_may_be_stable": true, "transition_levels": [{"charges": "0/-1", "above_valence_band_eV": 2.11, "below_conduction_band_eV": 4.43}]}, "ground_state": {"method": "r²SCAN", "program": "our DFT code", "energy_above_hull_meV_per_atom": 17, "magnetic_order": "none"}, "notes_on_the_results": {"notes": ["Charges from +1 to −1 were calculated, in a supercell of 180 atoms whose images lie 11.8 Å apart. There, at one mean-value k-point, away from Γ, VASP relaxed eleven defect structures with PBEsol, and then, with r²SCAN, the best at each charge that the defect held. A relaxation stops, often at its first step in the second functional, once it is predicted to gain under 4 meV more in the first or 8 meV in the second, and that gain is counted. One that runs out of steps may have up to 50 meV left. The size correction (after Kumagai and Oba) uses a static permittivity of 7.6 to 10.1 by axis. Of three sites it is on the one that is lowest at a charge of −1, by 1.01 and 1.09 eV in PBEsol. Its other charges were started only there, and on another site its levels may differ. Of the nine sites that O has, only three were calculated.", "VASP then ran HSE06 on three of the defect's structures and on the perfect cell, with the atoms held. Those are the states that were stable in r²SCAN or might become so, and the hybrid hasn't tested any other charge. The valence-band top is the perfect cell's highest level, moved by r²SCAN's step from its k-point to the true top, and the gap of 6.5 eV is HSE06's by our DFT code.", "The study in r²SCAN has these doubts. At a charge of +1, but for the move of the valence-band top to HSE06's, holes are bound hardly more deeply than in the perfect crystal, if at all, and may lie on the host. So that charge isn't counted. Whether a charge more positive than 0 is stable isn't known, since that turns on an energy that this method can't give. The hybrid ran only on its structures, so a level beside a charge of +1 isn't settled here either.", "As the Fermi level rises through the gap, the defect's charge goes from 0 to −1. (0/−1) lies 2.11 eV above the valence-band top and 4.43 eV below the conduction-band bottom. No positive state was found to be stable in the gap (though the crossing (+1/0) lies only 0.11 eV inside the valence band).", "Counting from the valence-band top, the study from r²SCAN's energies, in the same gap, has (+1/0) at 0.51 eV; (0/−1) at 2.26 eV. Not all of that study's levels are settled.", "At a charge of −1, it has 2 Si at 1.67 Å and 2 Ca at 2.42 Å, where O had 2 Si at 1.66 Å and 2 Ca at 2.56 to 2.59 Å. At a charge of 0, with one unpaired electron and 64% of the atoms' spin on one N, it has 2 Si at 1.71 Å, where O had 2 Si at 1.66 Å.", "At a charge of +1, HSE06 leaves a force of 1.0 eV/Å, net of any in the perfect cell, on an atom of a localised state that misses being stable by 0.11 eV, so that state might gain up to some tenths of an eV by relaxing.", "HSE06 often makes so wide a gap too narrow, by a few tenths of an eV or, in the widest, by over 2 eV, so levels may lie further from one edge or both than is given, and one just inside the true gap may be missed.", "The remaining notes are on the crystal's structure and ground state.", "The crystal lies 17 meV per atom above another structure of this formula, a measured one (COD 9005777) in space group P-1."]}, "run_times": {"this_property": ["Our DFT code, r²SCAN single point (60 atoms, 12 k-points): 9 s on 16 vCPUs (AMD EPYC).", "Our DFT code, HSE06 single point (60 atoms, 9 k-points): 1.7 min on 32 vCPUs (AMD EPYC).", "Our DFT code, r²SCAN single point with band energies (60 atoms, 30 k-points, bands at 4 k-points): 29 s on 16 vCPUs (AMD EPYC).", "Our DFT code, r²SCAN DFPT Γ-point phonons, permittivity and Born charges with their ground state (60 atoms, 12 k-points, further k-points of its own for the field's response): 4.5 min on 16 vCPUs (AMD EPYC).", "pydefect, finite-size charge corrections, 12 runs: 2 to 4 s each on 4 vCPUs (AMD EPYC), summing to 36 s.", "Its runs, timed or not, include those on the perfect crystal, and the semilocal search for the defect's structures."]}}